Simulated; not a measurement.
{"formula": "Ba2YGaS5", "space_group": "Cmc2_1", "property": "refractive index and optical absorption", "method": {"name": "r²SCAN+rVV10 by independent particles, moved to HSE06's gap, without excitons, local fields, phonons or spin–orbit coupling", "program": "dft", "known_error": "In our tests on 54 crystals with direct gaps over 1.2 eV, it missed the refractive index measured below the gap by 3% on average, while Abbe numbers were about a quarter too high, and absorption near the edge was often only half the measured."}, "notes": ["The onsets share the error of HSE06's gap. In our tests on 150 semiconductors to which it gave 1 to 4 eV, HSE06 missed the measured gap by 0.3 eV on average, and was up to about 1 eV too narrow in ionic ones.", "The remaining notes are on the crystal's structure and ground state.", "The gap in r²SCAN+rVV10 is typically 20 to 30% too narrow, by our tests."], "caution": "The crystal's structure or ground state is in some doubt; see the notes after the results.", "values": {"refractive_index_at_long_wavelengths": 2.27, "electronic_permittivity": 5.14, "refractive_index_at_589_nm": 2.37, "refractive_index_at_589_nm_by_polarisation": {"along a": 2.41, "along b": 2.34, "along c": 2.37}, "birefringence_at_long_wavelengths": 0.061, "birefringence_at_589_nm": 0.075, "abbe_number": null, "onset_of_direct_absorption_at_1_per_μm_eV": 2.84, "onset_above_band_gap_eV": 0.18, "onset_of_direct_absorption_at_10_per_μm_eV": 4.21, "direct_absorption_at_589_nm_per_μm": 0, "efficiency_of_an_ideal_solar_cell_0.5_μm_thick_by_direct_absorption_percent": 6.8}, "structure": {"cell": {"a": 4.029, "b": 18.018, "c": 12.892}, "sites": [["Ba", "4a", 0, 0.1187, 0], ["Ba", "4a", 0, 0.1297, 0.3578], ["Y", "4a", 0, 0.2034, 0.6577], ["Ga", "4a", 0, 0.4435, 0.2584], ["S", "4a", 0, 0.0424, 0.6608], ["S", "4a", 0, 0.2967, 0.0191], ["S", "4a", 0, 0.3185, 0.3067], ["S", "4a", 0, 0.3482, 0.6766], ["S", "4a", 0, 0.4978, 0.9095]], "relaxed_in": "r²SCAN+rVV10", "starting_structure": "a calculated one from the Alexandria database"}, "ground_state": {"method": "r²SCAN+rVV10", "program": "dft", "energy_above_hull_meV_per_atom": 21, "magnetic_order": "none"}, "notes_on_the_results": {"notes": ["Every transition is moved up by 0.65 eV, which makes the least direct gap 2.66 eV, as in HSE06. That is also its band gap.", "The transition across r²SCAN+rVV10's least direct gap, at Γ, is weak: its Kane energy 2|p|²/m is 0.91 eV, as a mean over polarisations (0.90 along a, 1.8 along b and 0.00 along c). That is summed over the 2 transitions within about 0.03 eV of the lowest. The first transition at that point whose mean Kane energy is 1 eV or more lies 1.60 eV higher.", "Some polarisation reaches 1 per μm at 2.72 eV, and at 3.10 eV all of them do, a spread of 0.38 eV. By axis, it is first reached at 3.10 eV along a, 2.72 eV along b and 2.87 eV along c.", "Up to 10 eV, the mean ε₂, smoothed by 0.1 eV, has a peak of 9.2 at 7.2 eV.", "The mean index rises by 0.0973 from 656 to 486 nm, for an Abbe number of 14.1, which doesn't count, since the crystal absorbs at or near those wavelengths.", "Sunlight (AM1.5G) offers 4.4 mA/cm² above the band gap of 2.66 eV, of which a film 500 nm thick on a mirror, with no reflection at its front, absorbs 3.2. With only the radiative loss of a perfect absorber with that gap, a film's efficiency would be 6.8%.", "The remaining notes are on the crystal's structure and ground state.", "The crystal lies 21 meV per atom above another structure of this formula, one built by analogy with a form of Ba₂YGaSe₅, in space group P-1."]}, "run_times": {"this_property": ["HSE06 single point with band energies (18 atoms, 20 k-points, bands at 3 k-points): 32 s on 16 vCPUs (AMD EPYC).", "r²SCAN+rVV10 single point with independent-particle optics (18 atoms, 40 k-points, 20-point k-mesh for the optics, 189 bands, k·p interpolation between the k-points): 2.2 min on 4 vCPUs (AMD EPYC).", "r²SCAN+rVV10 single point with independent-particle optics (18 atoms, 40 k-points, 1 k-point for the optics, 62 empty bands): 68 s on 4 vCPUs (AMD EPYC).", "Together these used 22 vCPU-minutes."]}}